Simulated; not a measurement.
{"formula": "Y2Mo2O7", "space_group": "I4_1/a", "property": "surface energy and band edges", "of": {"face": "(2 1 3)", "terminations": ["2 O, with 2 Y (out of Y3MoO4) at 0.32 Å, 2 O at 0.64 Å, 2 O at 0.91 Å, YMo (out of YMo3) at 1.50 Å and 2 O at 2.09 Å beneath it as cut", "O, with 2 Mo (out of YMo3) at 0.13 Å, O at 0.25 Å, YMoO4 (out of Y3MoO4) at 1.31 Å and 2 O at 1.90 Å beneath it as cut"]}, "method": {"name": "r²SCAN+U (U = 2.7 eV on Mo) on a slab", "program": "dft"}, "notes": ["Those differ slightly, which adds to the error of any difference between the runs, and can by itself fail a check.", "The cut isn't flat, but goes round some atoms.", "The cut breaks 10.4 Y–O (2.23 to 2.53 Å) and 7.8 Mo–O (2.00 to 2.07 Å) bonds per nm², for the two new faces together.", "The slab's two sides differ, so its energy and stress are their means, and any pair of numbers is in the order of the terminations.", "With a U, the d or f electrons at a face may have several states, and no other was sought.", "The slab is bare and stoichiometric. A learned potential (PET-OMat) chose its cut.", "The remaining notes are on the crystal's structure and ground state.", "The gap in r²SCAN+U may be too narrow, but a U on Mo or W can also open a gap in a crystal that is really a metal.", "r²SCAN+U can choose the wrong magnetic order, or give one to a crystal that really has none.", "With a U, an order of the d orbitals can distort a crystal far more than it really does."], "caution": "Some of these results are doubtful; see the notes after them.", "structure": {"origin_choice": 2, "cell": {"a": 7.288, "c": 10.278}, "sites": [["Y", "8c", 0, 0, 0], ["Mo", "8d", 0, 0, 0.5], ["O", "4a", 0, 0.25, 0.125], ["O", "8e", 0, 0.25, 0.4129], ["O", "16f", 0.2102, 0.0337, 0.6334]], "relaxed_in": "r²SCAN+U (U = 2.7 eV on Mo)", "starting_structure": "a measured one from the Crystallography Open Database", "slab": {"atoms": 176, "thickness_A": 18.9, "surface_cell": {"a": 7.28, "b": 16.29, "gamma": 77.1}}}, "values": {"mean_surface_energy_J_per_m2": null, "ionisation_energy_eV": null, "electron_affinity_eV": null}, "ground_state": {"method": "r²SCAN+U", "program": "dft", "energy_above_hull_meV_per_atom": 0, "magnetic_order": "ferromagnetic"}, "notes_on_the_results": {"notes": ["As cut, the slab has an electric field inside, from a polar cut or from charge that passes between its sides, and it wasn't relaxed. Another termination of this face needn't have one. Such a field tilts a slab's levels, and makes its energy depend on its thickness. Its electrons may also have filled other orbitals than the crystal's, which can itself give a field. So its figures are unreliable, and none is given as a value.", "The remaining notes are on the crystal's structure and ground state.", "The crystal's relaxation began in space group Fd-3m with 22 atoms in the primitive cell, and didn't keep that symmetry.", "The gap depends on the magnetic order: on the k-points of the final runs in r²SCAN+U, an order with opposed spins at +9.6 meV per Mo has a gap about 0.3 eV wider than the given order's."], "on_the_method": {"known_error": "None applies, since it gives no value."}}, "run_times": {"this_property": ["The learned potential PET-OMat, first guess at the structure, which DFT may not use (22 atoms): 10 s on 4 vCPUs (Intel Xeon).", "The learned potential PET-OMat, screening and relaxations of candidate slabs, 6 runs: from 13 s (at most 96 atoms) to 5.0 min (at most 96 atoms, 8 faces) on 16 vCPUs (AMD EPYC), summing to 14 min.", "r²SCAN+U single point, 14 runs (spin-polarised): from 20 s (22 atoms, 96 k-points) to 21 min (110 atoms, 12 k-points, cell with vacuum) on 16 vCPUs (AMD EPYC), summing to 58 min.", "r²SCAN+U single point, 7 runs (spin-polarised, cell with vacuum): from 12 min (110 atoms, 12 k-points) to 77 min (110 atoms, 48 k-points) on 32 vCPUs, summing to 4.9 h.", "r²SCAN+U single point, with its SCF unconverged (110 atoms, 12 k-points, spin-polarised, cell with vacuum): 40 min on 32 vCPUs (AMD EPYC).", "r²SCAN+U single point, 4 runs (spin-polarised, cell with vacuum): from 30 min to 4.1 h (both of those: 110 atoms, 12 k-points) on 32 vCPUs, summing to 8.9 h.", "r²SCAN+U relaxation in a fixed cell, 5 runs (spin-polarised): from 76 s (22 atoms, 120 k-points, 7 steps) to 15 min (110 atoms, 12 k-points, cell with vacuum, 11 steps) on 16 vCPUs (AMD EPYC), summing to 37 min.", "r²SCAN+U single point with band energies (110 atoms, 12 k-points, bands at 17 k-points, spin-polarised, cell with vacuum): 6.2 min on 16 vCPUs (AMD EPYC).", "r²SCAN+U single point with band energies, 2 runs (22 atoms, bands at 1 k-point, spin-polarised): 10 s (3×3×3 k-mesh) and 16 s (4×4×4 k-mesh) on 4 vCPUs (AMD EPYC).", "HSE06 single point with band energies (22 atoms, 3×3×3 k-mesh, bands at 2 k-points, spin-polarised): 58 s on 16 vCPUs (AMD EPYC).", "PBEsol+U single point, 2 runs (22 atoms, 2×2×2 k-mesh, spin-polarised): 6 to 8 s each on 4 vCPUs.", "PBEsol+U search for the lowest filling of the orbitals (22 atoms, 2×2×2 k-mesh, spin-polarised, light settings): 31 s on 4 vCPUs (AMD EPYC 9R45).", "HSE06 single point with band energies (22 atoms, 3×3×3 k-mesh, bands at 2 k-points, spin-polarised): 81 s on 16 vCPUs (AMD EPYC).", "Together these used 493 vCPU-hours.", "These runs were for 8 cuts of its faces together."]}}